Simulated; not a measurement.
{"material": "Cmc2₁ Si₂N₂O(110) on Pnma NiSi(001)", "what": "A dielectric film's permittivity, and the inverse capacitance of its ideal interface, calculated in r²SCAN+rVV10", "check_against_measurements": "The interface capacitance from this method failed its check against measurements, so it is only an ideal, abrupt interface's and shouldn't be taken for a real device's. On six measured capacitors it did worse than guessing, being about 60 m²/F too low for two of amorphous Al₂O₃, for which sapphire stood in, and from 7 too low to 9 too high for the others. The permittivities were far better than guessing, but also missed the bars that were set beforehand: the static one through a few crystals with soft modes, and the electronic one narrowly.", "cell": {"method": "Both lattices are from r²SCAN+rVV10 in VASP, and the electrode is strained to fit the film. This is the pair's smallest fit, whose faces needn't be those that would grow. The learned potential PET-MAD, with D3's dispersion, relaxed 32 placings and chose the endings and how the two lie. r²SCAN+rVV10 in our DFT code then relaxed the stack to 0.01 eV/Å, within any symmetry that it nearly had, and with the electrode's last 3 Å held where that potential left it. The DFT runs have no spin. It wasn't searched for unstable modes, and nothing tests whether the two would react.", "film": {"bulk_lattice_lengths_A": [8.874, 5.489, 4.849], "atoms": 100, "thickness_between_outer_atoms_A": 21.8, "plane_at_the_interface_before_relaxing": "2 Si and 2 N"}, "electrode": {"bulk_lattice_lengths_A": [5.109, 3.329, 5.567], "atoms": 60, "thickness_between_outer_atoms_A": 13.2, "plane_at_the_interface_before_relaxing": "3 Si", "strain_in_the_plane": "+2.1% and −2.9%"}, "shortest_distance_across": "1.75 Å, from the electrode's Si to the film's N"}, "definitions": "The permittivity is along the film's normal. For a film of thickness t, 1/C per area is t/(ε ε₀) plus this one interface's inverse capacitance, and a capacitor's other interface adds its own. t counts from where the film would begin if all its atoms had the density of its middle, and each Å by which that plane is moved into the film adds 11.29/ε m²/F. A negative value only means that the film acts thinner than t. The added oxide thickness is the same quantity in Å of SiO₂. The electrode's imperfect screening is included. A small part of that, the Fermi level's rise within its bands, was worked out from its levels outside the program. Here t counts from 0.72 Å above the electrode's highest atom. Our DFT code's own output counts t from the input's dielectric_boundary, midway between the two sides, and lacks that small part, so it prints another value.", "with_relaxed_ions": {"method": "r²SCAN+rVV10, on 5×3 k-points with 0.15 eV of Gaussian smearing. A charged sheet over the film draws in 3×10¹² electrons per cm², and the values come from a straight line through the potential's change in the film. The ions relax in its field, at 0 K, with the film free along its normal and in shear but clamped in its plane. Constant forces cancel those that the first relaxation left.", "program": "Our DFT code (PAW, 500 eV)", "known_error": "The permittivity was a median of 4% from measurements at room temperature, on 39 crystals, but four of the five measured above 30 came out 18 to 110% too high. The inverse capacitance failed its check, and in trials on about 40 stacks a thicker film, a tighter relaxation or an electrode's finer k-mesh moved it by up to 0.8 m²/F, but for one that then fell into another structure.", "errors_from_the_lines_bend_and_any_leak_alone": {"permittivity": 0.01, "inverse_capacitance_m2_per_F": 0.05}, "static_permittivity": 5.93, "inverse_interface_capacitance_m2_per_F": 0.0, "added_oxide_thickness_A": 0.0}, "with_frozen_ions": {"method": "r²SCAN+rVV10, on 5×3 k-points with 0.15 eV of Gaussian smearing. A charged sheet over the film draws in 3×10¹² electrons per cm², and the values come from a straight line through the potential's change in the film. The ions are frozen.", "program": "Our DFT code (PAW, 500 eV)", "known_error": "The permittivity was 5% too high on average, against 36 measured crystals. This inverse capacitance wasn't compared with measurements. A k-mesh twice as fine moved it by up to 0.3 m²/F on ten electrodes. VASP repeated it within 0.5 on five of the six stacks that had a value in both codes.", "errors_from_the_lines_bend_and_any_leak_alone": {"permittivity": 0.004, "inverse_capacitance_m2_per_F": 0.06}, "electronic_permittivity": 3.2, "inverse_interface_capacitance_m2_per_F": 0.0, "added_oxide_thickness_A": 0.0}, "bulk_crystal": {"method": "The dielectric response of the film's bulk crystal in r²SCAN+rVV10, along the film's normal, at 0 K and in a fixed cell", "program": "our DFT code", "known_error": "Against measurements, the electronic value was 5% too high on average (41 crystals). The static one was a median of 5% off (43), but up to 60% too high where a mode is soft, and over three times too high in rutile.", "pressure_at_this_lattice_GPa": -0.4, "static_permittivity": 5.92, "electronic_permittivity": 3.2}, "structure": {"about": "As relaxed above. The first 100 atoms are the film's.", "cell_in_the_plane_A": [[0.0, 5.217], [-9.698, 0.0]], "symbols": "N Si O N Si Si N O Si N N Si O N Si Si N O Si N N Si O N Si Si N O Si N N Si O N Si Si N O Si N N Si O N Si Si N O Si N N Si O N Si Si N O Si N N Si O N Si Si N O Si N N Si O N Si Si N O Si N N Si O N Si Si N O Si N N Si O N Si Si N O Si N Si Ni Ni Si Si Ni Ni Si Si Ni Ni Si Si Ni Ni Si Si Ni Ni Si Si Ni Ni Si Si Ni Ni Si Si Ni Ni Si Si Ni Ni Si Si Ni Ni Si Si Ni Ni Si Si Ni Ni Si Si Ni Ni Si Si Ni Ni Si Si Ni Ni Si", "positions_A": "-4.11 5.19 42.47; -2.60 0.33 42.07; -2.02 1.81 41.95; -1.66 4.38 41.34; -9.66 4.61 41.08; -2.41 2.93 40.80; -4.09 3.11 40.52; -4.63 0.47 39.83; 0.01 2.02 39.39; -1.67 2.42 39.34; -4.10 2.22 37.85; -2.42 2.60 37.79; -2.15 4.12 37.28; -1.67 1.50 36.69; 0.01 1.72 36.38; -2.42 5.26 36.15; -4.09 0.27 35.84; -4.58 2.87 35.25; 0.01 4.38 34.74; -1.67 4.76 34.68; -4.09 4.55 33.19; -2.42 4.93 33.13; -2.15 1.23 32.62; -1.67 3.83 32.03; 0.01 4.05 31.72; -2.42 2.37 31.49; -4.09 2.60 31.18; -4.58 5.20 30.60; 0.01 1.50 30.08; -1.67 1.88 30.02; -4.09 1.66 28.53; -2.42 2.05 28.48; -2.16 3.57 27.98; -1.67 0.95 27.37; 0.01 1.17 27.06; -2.42 4.71 26.84; -4.09 4.94 26.51; -4.59 2.32 25.94; 0.01 3.83 25.42; -1.67 4.19 25.38; -4.09 3.97 23.87; -2.42 4.37 23.84; -2.16 0.69 23.39; -1.67 3.29 22.73; 0.01 3.51 22.41; -2.43 1.82 22.25; -4.10 1.98 21.87; -4.53 4.56 21.23; -0.03 0.96 20.78; -1.74 1.32 20.77; -8.96 5.19 42.47; -7.45 0.33 42.07; -6.87 1.81 41.95; -6.51 4.38 41.34; -4.81 4.61 41.08; -7.26 2.93 40.80; -8.94 3.11 40.52; -9.48 0.47 39.83; -4.84 2.02 39.39; -6.52 2.42 39.34; -8.94 2.22 37.85; -7.27 2.60 37.79; -7.00 4.12 37.28; -6.52 1.50 36.69; -4.84 1.72 36.38; -7.27 5.26 36.15; -8.94 0.27 35.84; -9.43 2.87 35.25; -4.84 4.38 34.74; -6.52 4.76 34.68; -8.94 4.55 33.19; -7.27 4.93 33.13; -7.00 1.23 32.61; -6.52 3.83 32.03; -4.84 4.05 31.72; -7.27 2.37 31.49; -8.94 2.60 31.18; -9.42 5.20 30.59; -4.84 1.50 30.08; -6.52 1.88 30.02; -8.94 1.67 28.53; -7.27 2.05 28.47; -6.99 3.56 27.94; -6.52 0.94 27.37; -4.84 1.17 27.06; -7.27 4.71 26.83; -8.94 4.93 26.53; -9.41 2.31 25.93; -4.85 3.83 25.41; -6.52 4.23 25.35; -8.94 4.03 23.88; -7.26 4.39 23.80; -6.98 0.67 23.24; -6.52 3.28 22.70; -4.84 3.45 22.39; -7.26 1.83 22.14; -8.95 2.04 21.91; -9.43 4.65 21.26; -4.78 0.87 20.69; -6.44 1.37 20.68; -6.02 4.58 6.00; -4.41 0.89 6.50; -4.41 3.55 7.18; -6.02 1.94 7.71; -4.41 0.04 8.65; -6.04 3.62 9.28; -6.03 1.03 9.94; -4.41 2.66 10.56; -6.03 4.54 11.44; -4.42 0.96 12.05; -4.41 3.55 12.73; -5.99 1.93 13.44; -4.42 0.05 14.19; -5.88 3.61 14.98; -5.86 0.99 15.63; -4.39 2.61 16.45; -5.92 4.52 17.36; -4.37 0.98 18.33; -4.24 3.47 18.52; -6.34 1.98 19.04; -9.25 4.58 6.00; -7.64 0.89 6.50; -7.64 3.55 7.18; -9.26 1.94 7.71; -7.64 0.04 8.65; -9.25 3.62 9.30; -9.25 1.02 9.96; -7.64 2.65 10.61; -9.25 4.54 11.49; -7.62 0.96 12.11; -7.61 3.58 12.80; -9.25 1.94 13.38; -7.56 0.05 14.35; -9.25 3.65 14.86; -9.26 1.04 15.51; -7.59 2.65 16.10; -9.31 4.64 17.08; -7.55 0.89 17.47; -7.78 3.48 18.20; -9.24 1.74 18.69; -2.79 4.58 6.00; -1.17 0.89 6.50; -1.17 3.55 7.18; -2.79 1.94 7.71; -1.17 0.04 8.65; -2.78 3.62 9.27; -2.79 1.03 9.94; -1.17 2.66 10.59; -2.79 4.54 11.44; -1.18 0.96 12.09; -1.21 3.57 12.78; -2.82 1.93 13.40; -1.24 0.04 14.31; -2.93 3.62 14.92; -2.94 1.01 15.58; -1.23 2.67 16.08; -2.82 4.55 17.18; -1.30 0.95 17.50; -1.13 3.45 18.21; -2.44 1.83 19.23"}, "run_times": ["structure search with the learned potential PET-MAD and D3 (160 atoms): 473 s on 16 vCPUs (AMD EPYC).", "r²SCAN+rVV10 relaxation of the stack in our DFT code (160 atoms): 400 s on 32 vCPUs (AMD EPYC).", "r²SCAN+rVV10 gating of the stack with frozen ions in our DFT code (160 atoms): 749 s on 16 vCPUs (AMD EPYC).", "r²SCAN+rVV10 gating of the stack with relaxed ions in our DFT code (160 atoms): 1,676 s on 32 vCPUs (AMD EPYC).", "r²SCAN+rVV10 dielectric response of the bulk crystal in our DFT code (10 atoms): 39 s on 16 vCPUs (AMD EPYC)."]}